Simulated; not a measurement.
{"formula": "C6Br2F4", "space_group": "P2_1/c", "property": "relaxed structure and formation energy", "method": {"name": "r²SCAN+rVV10", "program": "dft", "known_error": "On crystals of molecules or chains in our tests, it missed measured formation enthalpies by 0.07 eV per atom and volumes by 3% on average; but in 131 F-rich crystals, r²SCAN+rVV10, mostly without a U, made every volume smaller than the measured one, by 6% on average. Its competing phases and elements may have used any of our builds. Put on one zero, their energies agreed within 0.13 meV per atom in nine of ten, but about one magnetic run in fifty ended in another state."}, "notes": ["A learned potential took the relaxation's first steps, and DFT finished it. No distortion of lower symmetry was looked for, except any that an order of spins or orbitals brings, so the crystal may be unstable against one.", "The hull is built from a list of measured and predicted phases of these elements, in the same method. Most of those were relaxed by a learned potential and then loosely by DFT, which in a few left the potential's cell as it was.", "The cohesive energy is relative to free atoms, and not to free molecules.", "A label such as C1 counts that element's sites, in the structure's order.", "Our list of phases has no other structure of this formula, so none was compared.", "In a crystal of molecules, the gap in r²SCAN+rVV10 was typically 35 to 45% narrower than by G₀W₀ in our tests."], "values": {"formation_energy_eV_per_atom": -0.562, "energy_above_hull_meV_per_atom": 286, "cohesive_energy_eV_per_atom": 4.96, "band_gap_eV": 3.38, "gap_is_direct": true, "least_direct_gap_eV": 3.38, "density_g_per_cm3": 2.82, "volume_Å3_per_atom": 15.13, "magnetic_order": "none", "dimensions_of_bonding": 0, "is_polar": false, "nearest_neighbours_Å": {"C–F": 1.33, "C–C": 1.39, "C–Br": 1.87}, "neighbours": {"C1, C2, C4 and C6": "1 F at 1.33 Å and 2 C at 1.39 Å", "C3 and C5": "2 C at 1.39 Å (119° apart) and 1 Br at 1.87 Å", "Br1 and Br2": "1 C at 1.87 Å", "F1, F2, F3 and F4": "1 C at 1.33 Å"}, "lowest_mixture_of_other_formulas": [{"formula": "CF4", "space_group": "C2/c", "share_of_atoms": 0.417, "formation_energy_eV_per_atom": -2.036, "structure_is_from": "the Materials Project"}, {"formula": "C", "share_of_atoms": 0.417}, {"formula": "Br2", "share_of_atoms": 0.167}], "energy_above_that_mixture_meV_per_atom": 286}, "measured": ["Measured at 120 K: a = 6.101 Å, b = 24.246 Å, c = 5.162 Å and β = 93.60° (Nayak et al., CrystEngComm, 2012; COD 7208121). The relaxed volume is 4.7% smaller. In the measured cell, the relaxed fractional coordinates put every atom within 0.10 Å of its measured place.", "Measured: volume 15.88 Å³/atom (120 K, diffraction)."], "structure": {"cell": {"a": 6.028, "b": 24.15, "c": 5.006, "beta": 94.79}, "sites": [["C", "4e", 0.0173, 0.1794, 0.1779], ["C", "4e", 0.0623, 0.1071, 0.8586], ["C", "4e", 0.1378, 0.5834, 0.582], ["C", "4e", 0.1394, 0.1551, 0.9869], ["C", "4e", 0.1844, 0.657, 0.2613], ["C", "4e", 0.2592, 0.6089, 0.3922], ["Br", "4e", 0.2462, 0.5201, 0.7633], ["Br", "4e", 0.3523, 0.692, 0.0126], ["F", "4e", 0.0966, 0.2248, 0.3012], ["F", "4e", 0.1823, 0.085, 0.6748], ["F", "4e", 0.3288, 0.1782, 0.9246], ["F", "4e", 0.4532, 0.5872, 0.3379]], "relaxed_in": "r²SCAN+rVV10", "before_relaxation": {"source": "a measured one from the Crystallography Open Database", "space_group": "P2_1/c", "cell": {"a": 6.101, "b": 24.246, "c": 5.162, "beta": 93.6}, "sites": [["C", "4e", 0.0182, 0.1785, 0.1637], ["C", "4e", 0.0607, 0.1071, 0.8537], ["C", "4e", 0.1364, 0.5836, 0.5868], ["C", "4e", 0.1371, 0.1542, 0.9769], ["C", "4e", 0.1814, 0.6559, 0.2721], ["C", "4e", 0.254, 0.6086, 0.3994], ["Br", "4e", 0.2423, 0.5203, 0.7606], ["Br", "4e", 0.3478, 0.6906, 0.0244], ["F", "4e", 0.0966, 0.2236, 0.2843], ["F", "4e", 0.1805, 0.085, 0.6703], ["F", "4e", 0.3279, 0.1771, 0.9136], ["F", "4e", 0.4475, 0.5867, 0.3394]]}}, "notes_on_the_results": {"notes": ["The strongest bonds, judged by their lengths, form separate C₆Br₂F₄ groups, and the shortest contact between those is F–F at 2.77 Å.", "The formation energy is relative to graphite, solid Br₂ and F₂ molecules.", "No moments survive from a start with parallel spins.", "The band gap is direct, at Γ. The valence bands are as high at a point near k = (0.2, 0, 0.04), to within 0.01 eV. Here k is in the reciprocal axes of the conventional cell."]}, "run_times": {"relaxation_and_ground_state": ["The learned potential PET-MAD, first guess at the structure, which DFT may not use (48 atoms): 18 s on 4 vCPUs (AMD EPYC).", "r²SCAN+rVV10 single point (48 atoms, 15 k-points, spin-polarised): 15 s on 16 vCPUs (Intel Xeon).", "r²SCAN+rVV10 relaxation, 3 runs (48 atoms): from 14 s (18 k-points, 2 steps) to 52 s (56 k-points, 2 steps) on 16 vCPUs (Intel Xeon), summing to 95 s.", "r²SCAN+rVV10 single point with band energies, 2 runs (48 atoms, 18 k-points): 14 s (bands at 20 k-points) and 34 s (bands at 68 k-points) on 16 vCPUs (Intel Xeon).", "Together these used 43 vCPU-minutes."]}}